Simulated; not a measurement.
{"formula": "Ca3Fe2Si3O12", "space_group": "Ia-3d", "property": "the elastic constants, and the bulk, shear and Young's moduli, in a hybrid", "method": {"name": "small strains in a hybrid, starting from the crystal as relaxed in PBE0", "program": "dft", "run_in": "PBE0", "as_run": ["The DFT code strained the relaxed crystal in PBE0. Its stresses aren't corrected for its coarse k-mesh, since r²SCAN may not hold this insulator's state."], "in_general": "The crystal is strained slightly along each independent direction, in the hybrid that relaxed it and its own magnetic order. Each cell's atoms are relaxed on a coarse k-mesh, and r²SCAN's change of stress on a fine one corrects for that, except in a magnetic or correlated insulator, or where a strain nearly closes r²SCAN's gap. The moduli are Hill's means at 0 K. The DFT code relaxes the crystal and each strained cell's atoms, and gives the stresses. Our own scripts combine them and fit the constants."}, "notes": ["The DFT code strained the relaxed crystal in PBE0. Its stresses aren't corrected for its coarse k-mesh, since r²SCAN may not hold this insulator's state."], "values": {"bulk_modulus_in_GPa": 154, "shear_modulus_in_GPa": 88, "Young's_modulus_in_GPa": 221}, "structure": {"cell": {"a": 12.063}, "sites": [["Ca", "24c", 0.125, 0, 0.25], ["Fe", "16a", 0, 0, 0], ["Si", "24d", 0.375, 0, 0.25], ["O", "96h", 0.0393, 0.0482, 0.6556]], "relaxed_in": "PBE0", "starting_structure": "a measured one from the Crystallography Open Database"}, "notes_on_the_results": {"notes": ["Elastic constants in GPa (atoms relaxed under strains of about 1%, averaged over magnetic domains): C₁₁ = 283, C₁₂ = 89.6, C₄₄ = 82.5.", "A polycrystal, by Hill's mean: bulk modulus 154 GPa, shear modulus 87.8 GPa, Young's modulus 221 GPa, Poisson's ratio 0.26."]}, "run_times": {"this_calculation": ["PBE0 relaxation in a fixed cell for the elastic constants, 5 runs (80 atoms, 4 k-points, spin-polarised): from 93 s (3 steps) to 5.0 min (5 steps) on 32 vCPUs (AMD EPYC), summing to 14 min."]}}